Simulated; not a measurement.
{"formula": "TbPS", "space_group": "Pnma", "property": "phonon spectrum", "method": {"name": "harmonic phonons by finite displacements in r²SCAN", "program": "Our DFT code for the forces and phonopy 4.13 for the interpolation, with our own scripts for the force constants and sums", "known_error": "In our tests of r²SCAN on insulators without moments, the highest optical frequency at Γ, without any longitudinal shift, was typically 1.3% from the measured one (91 crystals) and the entropy at 298 K 1.2% (62), with nine in ten within about 6 and 4%, but one soft polar mode was 30% too low."}, "notes": ["The force constants are from frozen waves at 8 distinct wavevectors, on a superlattice that is at least 10 Å across.", "The LO–TO splitting is from Born charges and ε∞ found by perturbation theory in our DFT code with r²SCAN.", "The sums over the modes are given whether or not the crystal survives to each temperature, and leave out anharmonicity and thermal expansion.", "The sums also lack the part of the 4f electrons that are held in the core.", "An instability between the calculated wavevectors could be missed, as could a weak one to a uniform strain.", "The Debye temperature is that of a Debye spectrum with the same mean frequency, and can lie far from the usual one, which rests on the sound waves.", "The dispersion's lines are in the reciprocal axes of the conventional cell, and run from Γ up to the wave that doubles the primitive cell. A point with * is interpolated, which is least sure for the lowest branches, and can make a real mode imaginary. At ζ = 0 the longitudinal modes have their shift for that direction.", "Wavevectors q are in the reciprocal axes of the conventional cell.", "Our tests of these vibrations against measurement had no crystal with a partly filled 4f shell in the core.", "The remaining notes are on the crystal's structure and ground state.", "Tb is calculated as trivalent, with its 4f electrons held in the core, so their moment and levels are left out. Its PAW file is pslibrary's, regenerated with an added f projector that was set by agreement with VASP."], "structure": {"cell": {"a": 5.392, "b": 5.349, "c": 16.757}, "sites": [["Tb", "4c", 0.0136, 0.25, 0.1469], ["Tb", "4c", 0.4848, 0.25, 0.862], ["P", "8d", 0.2037, 0.539, 0.9973], ["S", "4c", 0.01, 0.25, 0.3162], ["S", "4c", 0.4861, 0.25, 0.689]], "relaxed_in": "r²SCAN", "starting_structure": "a calculated one from the Materials Project"}, "values": {"has_imaginary_modes": false, "highest_frequency_cm-1": 425, "optical_frequencies_at_gamma_cm-1": [45, 45, 56, 57, 74, 75, 87, 88, 90, 90, 93, 100, 107, 108, 112, 113, 116, 117, 118, 118, 118, 122, 124, 126, 134, 142, 142, 206, 215, 215, 226, 231, 236, 237, 238, 239, 239, 241, 242, 243, 244, 246, 251, 252, 254, 255, 257, 259, 260, 262, 265, 266, 267, 269, 276, 282, 282, 297, 299, 304, 305, 363, 363, 392, 392, 401, 401, 422, 422], "frequencies_at_zone_boundary_cm-1": {"q = (0, 0, 1/2)": [27, 27, 27, 27, 50, 50, 68, 68, 69, 69, 89, 89, 90, 90, 107, 107, 113, 113, 115, 115, 118, 118, 121, 121, 125, 125, 126, 126, 142, 142, 215, 215, 228, 228, 237, 237, 239, 239, 240, 240, 242, 242, 247, 247, 248, 248, 252, 252, 258, 258, 264, 264, 265, 265, 266, 266, 274, 274, 282, 282, 298, 298, 305, 305, 363, 363, 392, 392, 401, 401, 422, 422], "q = (0, 1/2, 0)": [68, 68, 83, 83, 86, 86, 87, 87, 90, 90, 95, 95, 103, 103, 107, 107, 129, 129, 133, 133, 135, 135, 137, 137, 141, 141, 143, 143, 204, 204, 205, 205, 215, 215, 218, 218, 219, 219, 229, 229, 236, 236, 239, 239, 246, 246, 254, 254, 258, 258, 261, 261, 273, 273, 290, 290, 292, 292, 297, 297, 301, 301, 311, 311, 399, 399, 399, 399, 414, 414, 414, 414], "q = (1/2, 0, 0)": [69, 69, 76, 76, 83, 83, 88, 88, 90, 90, 97, 97, 103, 103, 108, 108, 111, 111, 121, 121, 128, 128, 132, 132, 137, 137, 158, 158, 202, 202, 204, 204, 223, 223, 228, 228, 231, 231, 232, 232, 237, 237, 242, 242, 247, 247, 248, 248, 259, 259, 264, 264, 276, 276, 278, 278, 293, 293, 294, 294, 303, 303, 308, 308, 364, 364, 390, 390, 413, 413, 425, 425], "q = (1/2, 0, 1/2)": [70, 70, 76, 76, 77, 77, 90, 90, 95, 95, 97, 97, 102, 102, 106, 106, 111, 111, 122, 122, 128, 128, 131, 131, 138, 138, 157, 157, 202, 202, 205, 205, 223, 223, 228, 228, 231, 231, 232, 232, 234, 234, 245, 245, 246, 246, 250, 250, 258, 258, 263, 263, 277, 277, 278, 278, 294, 294, 294, 294, 303, 303, 308, 308, 364, 364, 390, 390, 413, 413, 425, 425], "q = (0, 1/2, 1/2)": [74, 74, 76, 76, 85, 85, 86, 86, 95, 95, 96, 96, 103, 103, 105, 105, 132, 132, 132, 132, 135, 135, 136, 136, 142, 142, 142, 142, 204, 204, 206, 206, 214, 214, 219, 219, 219, 219, 229, 229, 232, 232, 242, 242, 247, 247, 256, 256, 257, 257, 259, 259, 273, 273, 290, 290, 292, 292, 297, 297, 301, 301, 311, 311, 399, 399, 399, 399, 414, 414, 414, 414], "q = (1/2, 1/2, 1/2)": [85, 85, 85, 85, 95, 95, 95, 95, 98, 98, 98, 98, 102, 102, 102, 102, 156, 156, 156, 156, 162, 162, 162, 162, 173, 173, 173, 173, 199, 199, 199, 199, 215, 215, 215, 215, 228, 228, 228, 228, 238, 238, 238, 238, 247, 247, 247, 247, 264, 264, 264, 264, 273, 273, 273, 273, 304, 304, 304, 304, 322, 322, 322, 322, 396, 396, 396, 396, 422, 422, 422, 422], "q = (1/2, 1/2, 0)": [85, 85, 85, 85, 95, 95, 95, 95, 98, 98, 98, 98, 102, 102, 102, 102, 156, 156, 156, 156, 162, 162, 162, 162, 173, 173, 173, 173, 198, 198, 198, 198, 215, 215, 215, 215, 230, 230, 230, 230, 236, 236, 236, 236, 247, 247, 247, 247, 264, 264, 264, 264, 273, 273, 273, 273, 304, 304, 304, 304, 322, 322, 322, 322, 396, 396, 396, 396, 422, 422, 422, 422]}, "dispersion_cm-1": {"(ζ, 0, 0)": {"ζ = 0": [0, 0, 0, 45, 45, 56, 57, 74, 75, 87, 88, 90, 90, 93, 100, 107, 108, 112, 113, 116, 117, 118, 118, 118, 122, 126, 130, 134, 142, 142, 206, 215, 226, 231, 236, 236, 237, 239, 239, 239, 241, 242, 243, 244, 247, 251, 252, 254, 255, 259, 260, 262, 265, 266, 266, 269, 275, 282, 282, 287, 297, 299, 304, 305, 363, 363, 392, 392, 401, 401, 422, 422], "ζ = 1/4*": [40, 43, 62, 68, 71, 75, 79, 82, 84, 89, 90, 96, 99, 105, 107, 109, 109, 109, 112, 114, 118, 121, 126, 128, 131, 134, 142, 146, 173, 174, 205, 206, 226, 226, 228, 231, 233, 235, 235, 237, 241, 242, 243, 243, 245, 250, 251, 253, 254, 260, 260, 261, 264, 267, 279, 281, 285, 286, 288, 297, 301, 302, 302, 305, 364, 364, 391, 391, 406, 407, 424, 424], "ζ = 1/2": [69, 69, 76, 76, 83, 83, 88, 88, 90, 90, 97, 97, 103, 103, 108, 108, 111, 111, 121, 121, 128, 128, 132, 132, 137, 137, 158, 158, 202, 202, 204, 204, 223, 223, 228, 228, 231, 231, 232, 232, 237, 237, 242, 242, 247, 247, 248, 248, 259, 259, 264, 264, 276, 276, 278, 278, 293, 293, 294, 294, 303, 303, 308, 308, 364, 364, 390, 390, 413, 413, 425, 425]}, "(0, ζ, 0)": {"ζ = 0": [0, 0, 0, 45, 45, 56, 57, 74, 75, 87, 88, 90, 90, 93, 100, 107, 112, 113, 114, 116, 117, 118, 118, 121, 122, 124, 126, 134, 142, 142, 206, 215, 215, 226, 231, 236, 237, 238, 239, 241, 242, 243, 244, 246, 251, 252, 254, 255, 257, 259, 260, 262, 265, 266, 267, 269, 275, 280, 282, 282, 297, 299, 304, 307, 363, 363, 392, 392, 401, 401, 422, 422], "ζ = 1/4*": [40, 47, 62, 72, 72, 80, 81, 84, 88, 89, 89, 93, 101, 104, 106, 109, 110, 113, 116, 125, 125, 130, 131, 131, 132, 133, 135, 135, 165, 167, 206, 207, 215, 216, 224, 226, 231, 231, 234, 236, 241, 242, 243, 245, 246, 250, 253, 253, 254, 257, 264, 266, 269, 269, 274, 277, 283, 291, 294, 295, 296, 299, 308, 309, 378, 379, 396, 396, 405, 405, 421, 422], "ζ = 1/2": [68, 68, 83, 83, 86, 86, 87, 87, 90, 90, 95, 95, 103, 103, 107, 107, 129, 129, 133, 133, 135, 135, 137, 137, 141, 141, 143, 143, 204, 204, 205, 205, 215, 215, 218, 218, 219, 219, 229, 229, 236, 236, 239, 239, 246, 246, 254, 254, 258, 258, 261, 261, 273, 273, 290, 290, 292, 292, 297, 297, 301, 301, 311, 311, 399, 399, 399, 399, 414, 414, 414, 414]}, "(0, 0, ζ)": {"ζ = 0": [0, 0, 0, 45, 45, 56, 57, 74, 75, 87, 88, 90, 90, 93, 100, 107, 108, 112, 113, 116, 117, 118, 118, 118, 122, 124, 126, 134, 142, 142, 215, 215, 226, 231, 236, 237, 238, 239, 239, 241, 241, 242, 244, 246, 251, 251, 252, 254, 255, 257, 260, 262, 265, 266, 267, 269, 272, 275, 282, 282, 297, 299, 304, 305, 363, 363, 392, 392, 401, 401, 422, 422], "ζ = 1/4*": [14, 14, 26, 38, 38, 61, 62, 71, 73, 75, 88, 89, 90, 90, 107, 108, 111, 112, 113, 116, 116, 117, 118, 120, 122, 125, 126, 132, 142, 142, 215, 215, 227, 230, 236, 237, 239, 239, 239, 240, 242, 242, 245, 247, 250, 251, 251, 252, 256, 259, 260, 263, 265, 266, 267, 267, 273, 275, 282, 282, 298, 299, 304, 305, 363, 363, 392, 392, 401, 401, 422, 422], "ζ = 1/2": [27, 27, 27, 27, 50, 50, 68, 68, 69, 69, 89, 89, 90, 90, 107, 107, 113, 113, 115, 115, 118, 118, 121, 121, 125, 125, 126, 126, 142, 142, 215, 215, 228, 228, 237, 237, 239, 239, 240, 240, 242, 242, 247, 247, 248, 248, 252, 252, 258, 258, 264, 264, 265, 265, 266, 266, 274, 274, 282, 282, 298, 298, 305, 305, 363, 363, 392, 392, 401, 401, 422, 422]}}, "density_of_states": {"bin_width_cm-1": 25, "percent_of_modes": [0, 1, 3, 13, 9, 9, 4, 2, 7, 15, 12, 7, 6, 0, 1, 4, 5, 0]}, "mean_frequency_cm-1": 213, "mean_frequency_by_element_cm-1": {"Tb": 114, "P": 270, "S": 256}, "debye_temperature_of_the_mean_frequency_K": 409, "widest_gap_cm-1": 41, "branch_groups": [{"branches": 64, "range_cm-1": [0, 322], "kinetic_energy_percent": {"S": 37, "Tb": 37, "P": 25}}, {"branches": 8, "range_cm-1": [363, 425], "kinetic_energy_percent": {"P": 100}}], "zero_point_energy_meV_per_atom": 39.7, "vibrational_free_energy_meV_per_atom": {"50 K": 39, "100 K": 37, "200 K": 21, "298 K": -4, "600 K": -122, "1000 K": -337}, "vibrational_entropy_J_per_K_mol_atoms": {"50 K": 2.4, "100 K": 8.5, "200 K": 20.1, "298 K": 28.7, "600 K": 45.2, "1000 K": 57.7}, "isochoric_heat_capacity_J_per_K_mol_atoms": {"50 K": 5.3, "100 K": 12.8, "200 K": 20.2, "298 K": 22.5, "600 K": 24.3, "1000 K": 24.7}, "isochoric_specific_heat_at_298_K_J_per_g_K": 0.304, "mean_on_site_force_constant_N_per_m": {"Tb": 139, "P": 153, "S": 128}, "rms_displacement_along_one_axis_at_298_K_Å": {"Tb": 0.073, "P": 0.082, "S": 0.074}, "rms_displacement_along_one_axis_at_0_K_Å": {"Tb": 0.033, "P": 0.049, "S": 0.047}, "rms_displacement_by_axis_at_298_K_Å": {"Tb": {"a": 0.07, "b": 0.068, "c": 0.079}, "P": {"a": 0.083, "b": 0.081, "c": 0.081}, "S": {"a": 0.073, "b": 0.071, "c": 0.079}}}, "ground_state": {"method": "r²SCAN", "program": "our DFT code", "energy_above_hull_meV_per_atom": 0, "magnetic_order_without_4f_moments": "none"}, "notes_on_the_results": {"notes": ["The optical frequencies at Γ are without the shift of the longitudinal modes, which takes none above the highest.", "The zone's boundary is listed only where a wave doubles the cell. The softest mode there has 74% of its kinetic energy on Tb, 14% on S and 12% on P, and moves the atoms mostly along b.", "The remaining notes are on the crystal's structure and ground state.", "At its size, the gap in r²SCAN is typically 20 to 40% too narrow, by our tests, and can be under half the real one."]}, "run_times": {"this_property": ["Our DFT code, r²SCAN single point, 94 runs: from 20 s (24 atoms, 128 k-points) to 2.2 min (48 atoms, 64 k-points) on 16 vCPUs (AMD EPYC), summing to 2.1 h.", "Our DFT code, r²SCAN DFPT permittivity and Born charges with their ground state (24 atoms, 100 k-points, 576-point k-mesh for the field's response in a reduced basis): 8.9 min on 16 vCPUs (AMD EPYC).", "phonopy, phonon spectrum and thermal properties from given force constants (24 atoms): 6 s on 4 vCPUs (AMD EPYC).", "phonopy, phonon density of states from given force constants (24 atoms): 3 s on 4 vCPUs (AMD EPYC).", "phonopy, phonon dispersion from given force constants (24 atoms): 2 s on 4 vCPUs (AMD EPYC).", "Together these used 36 vCPU-hours."]}}